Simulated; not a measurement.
{"formula": "C16H19BrO2S", "space_group": "P-1", "property": "relaxed structure and formation energy", "method": {"name": "r²SCAN+rVV10", "program": "dft", "known_error": "On molecular and organic crystals with hydrogen in our tests, none with a Hubbard U, it put 14 formation energies 0.1 eV per atom below their measured enthalpies, and made volumes 5% too small, on average. Its competing phases and elements may have used any of our builds. Put on one zero, their energies agreed within 0.13 meV per atom in nine of ten, but about one magnetic run in fifty ended in another state."}, "notes": ["The hull is built from a list of measured and predicted phases of these elements, in the same method. Most of those were relaxed by a learned potential and then loosely by DFT, which in a few left the potential's cell as it was.", "The formation energy leaves out zero-point energy, which matters with so much hydrogen.", "The cohesive energy is relative to free atoms, and not to free molecules.", "An organic compound can lie far above the hull and still keep, since its bonds change only over high barriers.", "The groups are judged by their atoms' distances, and leave out bonds to metals.", "A label such as C1 counts that element's sites, in the structure's order.", "The formation energy is relative to graphite, H₂ molecules, O₂ molecules, orthorhombic S₈ and solid Br₂.", "Our list of phases has no other structure of this formula, so none was compared.", "In a crystal of molecules, the gap in r²SCAN+rVV10 was typically 35 to 45% narrower than by G₀W₀ in our tests."], "values": {"formation_energy_eV_per_atom": -0.144, "energy_above_hull_meV_per_atom": 163, "cohesive_energy_eV_per_atom": 4.71, "band_gap_eV": 3.33, "gap_is_direct": false, "least_direct_gap_eV": 3.35, "density_g_per_cm3": 1.61, "volume_Å3_per_atom": 9.41, "magnetic_order": "none", "covalent_groups_of_non_metals_per_formula_unit": {"C16H19BrO2S": 1}, "dimensions_of_bonding": 0, "is_polar": false, "nearest_neighbours_Å": {"C–H": 1.08, "C–C": 1.36, "C–O": 1.37, "O–S": 1.5, "C–Br": 1.9}, "neighbours": {"C1": "2 C at 1.38 and 1.40 Å (124° apart) and 1 Br at 1.90 Å", "C2 and C13": "3 H at 1.09 to 1.10 Å and 1 C at 1.47 to 1.49 Å", "C3 and C6": "1 H at 1.08 Å and 2 C at 1.38 to 1.40 Å (C–C–C 116 to 121°)", "C4, C5, C7, C10 and C14": "2 H at 1.09 to 1.10 Å (106 to 107° apart) and 2 C at 1.52 to 1.53 Å (C–C–C 109 to 111°)", "C8 and C16": "2 C at 1.36 to 1.47 Å and 1 O at 1.37 Å", "C9 and C11": "3 C at 1.39 to 1.49 Å", "C12": "1 H at 1.10 Å, 2 C at 1.52 Å (C–C–C 112°) and 1 S at 1.84 Å", "C15": "2 C at 1.36 and 1.44 Å (107° apart) and 1 S at 1.76 Å", "H1, H2, H3, H4, H5, H6, H7, H8, H9, H10, H11, H12, H13, H14, H15, H16, H17, H18 and H19": "1 C at 1.08 to 1.10 Å", "O1": "2 C at 1.37 Å (107° apart)", "O2": "1 S at 1.50 Å", "S": "1 O at 1.50 Å and 2 C at 1.76 and 1.84 Å", "Br": "1 C at 1.90 Å"}, "lowest_mixture_of_other_formulas": [{"formula": "CH4", "space_group": "I-43m", "share_of_atoms": 0.449, "formation_energy_eV_per_atom": -0.258, "structure_is_from": "the Materials Project"}, {"formula": "C", "share_of_atoms": 0.321}, {"formula": "(H3O)Br·2H2O", "space_group": "Cc", "share_of_atoms": 0.141, "formation_energy_eV_per_atom": -0.978, "structure_is_from": "the Materials Project"}, {"formula": "(H3O)Br", "space_group": "R3m", "share_of_atoms": 0.064, "formation_energy_eV_per_atom": -0.827, "structure_is_from": "the Materials Project"}, {"formula": "S", "share_of_atoms": 0.026}], "energy_above_that_mixture_meV_per_atom": 163}, "structure": {"cell": {"a": 6.406, "b": 11.023, "c": 11.807, "alpha": 103.82, "beta": 101.96, "gamma": 107.85}, "sites": [["C", "2i", 0.0088, 0.1606, 0.4447], ["C", "2i", 0.0113, 0.4531, 0.3231], ["C", "2i", 0.0814, 0.1552, 0.3404], ["C", "2i", 0.1179, 0.8397, 0.1488], ["C", "2i", 0.1384, 0.8461, 0.0238], ["C", "2i", 0.1496, 0.2394, 0.5619], ["C", "2i", 0.151, 0.7148, 0.1712], ["C", "2i", 0.2538, 0.5453, 0.3774], ["C", "2i", 0.3059, 0.2331, 0.3498], ["C", "2i", 0.3664, 0.8395, 0.0096], ["C", "2i", 0.3746, 0.3172, 0.5725], ["C", "2i", 0.3771, 0.7084, 0.1541], ["C", "2i", 0.3977, 0.2284, 0.2431], ["C", "2i", 0.3945, 0.7124, 0.0283], ["C", "2i", 0.4247, 0.5911, 0.3279], ["C", "2i", 0.4439, 0.3133, 0.4675], ["H", "2i", 0.0149, 0.6109, 0.7688], ["H", "2i", 0.0367, 0.6094, 0.6205], ["H", "2i", -0.0038, 0.7607, 0.9523], ["H", "2i", 0.0372, 0.9101, 0.7488], ["H", "2i", 0.0506, 0.1624, 0.8434], ["H", "2i", 0.0067, 0.6246, 0.1072], ["H", "2i", 0.1036, 0.4914, 0.685], ["H", "2i", 0.0906, 0.24, 0.6413], ["H", "2i", 0.1219, 0.9381, 0.0103], ["H", "2i", 0.1466, 0.7156, 0.2633], ["H", "2i", 0.2476, 0.9304, 0.2205], ["H", "2i", 0.2646, 0.162, 0.1578], ["H", "2i", 0.2602, 0.6227, 0.9577], ["H", "2i", 0.3782, 0.8426, 0.9192], ["H", "2i", 0.4699, 0.3284, 0.2349], ["H", "2i", 0.4415, 0.2919, 0.981], ["H", "2i", 0.4625, 0.8093, 0.7445], ["H", "2i", 0.4754, 0.2103, 0.7738], ["H", "2i", 0.5089, 0.9285, 0.0769], ["O", "2i", 0.3307, 0.6029, 0.5022], ["O", "2i", 0.3639, 0.4414, 0.8367], ["S", "2i", 0.4026, 0.5519, 0.1712], ["Br", "2i", 0.3005, 0.9456, 0.5733]], "relaxed_in": "r²SCAN+rVV10", "before_relaxation": {"source": "a measured one from the Crystallography Open Database", "space_group": "P-1", "cell": {"a": 6.396, "b": 11.258, "c": 12.038, "alpha": 104.73, "beta": 101.43, "gamma": 106.38}, "sites": [["C", "2i", 0.0127, 0.1631, 0.4463], ["C", "2i", 0.0231, 0.4641, 0.3272], ["C", "2i", 0.0853, 0.1607, 0.3438], ["C", "2i", 0.1266, 0.8445, 0.156], ["C", "2i", 0.1399, 0.8451, 0.0326], ["C", "2i", 0.1515, 0.2372, 0.561], ["C", "2i", 0.1603, 0.7235, 0.1799], ["C", "2i", 0.2627, 0.5537, 0.3798], ["C", "2i", 0.3041, 0.2357, 0.3524], ["C", "2i", 0.3626, 0.8349, 0.0156], ["C", "2i", 0.3721, 0.3127, 0.571], ["C", "2i", 0.3815, 0.7119, 0.1597], ["C", "2i", 0.3937, 0.2351, 0.246], ["C", "2i", 0.3958, 0.7116, 0.0354], ["C", "2i", 0.4294, 0.5993, 0.3314], ["C", "2i", 0.4401, 0.3111, 0.4676], ["H", "2i", 0.0015, 0.5858, 0.7568], ["H", "2i", 0.01, 0.5967, 0.6276], ["H", "2i", 0.0117, 0.7705, 0.9712], ["H", "2i", 0.0172, 0.8934, 0.733], ["H", "2i", 0.0239, 0.1537, 0.8364], ["H", "2i", 0.0311, 0.6441, 0.1259], ["H", "2i", 0.0781, 0.4848, 0.6688], ["H", "2i", 0.0991, 0.2367, 0.6295], ["H", "2i", 0.1264, 0.9272, 0.0216], ["H", "2i", 0.1631, 0.7296, 0.2638], ["H", "2i", 0.245, 0.9243, 0.2169], ["H", "2i", 0.2719, 0.1783, 0.1722], ["H", "2i", 0.2766, 0.6325, 0.974], ["H", "2i", 0.3658, 0.8329, 0.9333], ["H", "2i", 0.4472, 0.3245, 0.243], ["H", "2i", 0.4538, 0.2901, 0.9724], ["H", "2i", 0.4797, 0.7979, 0.7468], ["H", "2i", 0.4882, 0.2124, 0.7792], ["H", "2i", 0.4899, 0.9133, 0.0728], ["O", "2i", 0.3369, 0.6073, 0.5028], ["O", "2i", 0.3652, 0.4401, 0.8338], ["S", "2i", 0.4069, 0.5596, 0.177], ["Br", "2i", 0.2912, 0.9405, 0.5722]]}}, "measured": ["Measured at 173 K: a = 6.396 Å, b = 11.258 Å, c = 12.038 Å, α = 104.73°, β = 101.43° and γ = 106.38° (Choi et al., Acta Crystallographica E, 2011; COD 2229959). The relaxed volume is 4.6% smaller. In the measured cell, the relaxed fractional coordinates put every atom but H within 0.12 Å of its measured place, and every H within 0.27 Å. A measured place of H is often rough, above all where it was found with X-rays, which hardly see H and put it too near the atom that it is bonded to."], "notes_on_the_results": {"notes": ["DFT reaches this structure both by itself and after a learned potential has taken the relaxation's first steps. No distortion of lower symmetry was looked for, except any that an order of spins or orbitals brings, so the crystal may be unstable against one.", "The strongest bonds, judged by their lengths, form separate C₁₆H₁₉O₂SBr groups, and the shortest contact between those is H–H at 2.17 Å. Between atoms other than H it is C–O at 3.19 Å.", "No moments survive from a start with parallel spins.", "The band gap is indirect, from the zone-boundary point k = (0.5, −0.5, 0) to the zone-boundary point k = (0.5, 0, 0). The least direct gap lies at the zone-boundary point k = (0.5, 0, 0). Here k is in the reciprocal axes of the conventional cell."]}, "run_times": {"relaxation_and_ground_state": ["The learned potential PET-MAD, first guess at the structure, which DFT may not use (78 atoms): 73 s on 4 vCPUs (AMD EPYC).", "r²SCAN+rVV10 single point, 2 runs (78 atoms, 12 k-points, spin-polarised): 31 to 41 s each on 16 vCPUs (Intel Xeon).", "r²SCAN+rVV10 relaxation, 3 runs (78 atoms): from 39 s (72 k-points, 2 steps) to 53 s (12 k-points, 15 steps) on 16 vCPUs (Intel Xeon), summing to 2.2 min.", "r²SCAN+rVV10 single point with band energies, 2 runs (78 atoms, 18 k-points): 39 s (bands at 66 k-points) and 63 s (bands at 59 k-points) on 16 vCPUs (Intel Xeon).", "Together these used 87 vCPU-minutes."]}}